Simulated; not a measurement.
{"formula": "Sr5Ca3Si4", "space_group": "Pm", "property": "Seebeck coefficient against doping and temperature", "of": {"carriers": "electrons"}, "method": {"name": "Boltzmann equation at a constant relaxation time, on HSE06's bands with spin–orbit coupling, as our own script fitted them to its levels and r²SCAN's", "program": "The DFT code and BoltzTraP2 26.3.1", "known_error": "In our tests on 16 doped crystals with gaps under 1 eV in r²SCAN, it missed 66 measured coefficients by 20 μV/K in the median, and nine in ten by under 70. Our checks add no k-points between the lines that a note describes, so a value can occasionally be off by several times what they show, above all where many bands cross near an edge, as in a supercell."}, "notes": ["Each mass is that of one parabolic band with as many electrons and the same conductivity or Seebeck coefficient. Those are of the electrons alone, and count the undoped crystal's own among them.", "The values without an axis are for grains of all orientations side by side. In so low a symmetry the axes are the conductivity's principal ones, which are found anew at each doping and temperature.", "While one sign of carrier conducts, the coefficient depends on how the relaxation time changes with energy, and not on its length. The second set of values has scattering in proportion to the density of states, which in doped crystals missed measurements by more, nearly always falling short, and sometimes had the wrong sign.", "Doping only moves the Fermi level in the static crystal's bands, which is crude at 10²¹ per cm³. Phonon drag and polarons are left out, and whether the crystal can be so doped or so heated isn't calculated."], "caution": "Some of these results are doubtful; see the notes after them.", "values": {"net_doping_per_cm3": [1e+18, 1e+19, 1e+20, 1e+21], "seebeck_coefficient_microvolt_per_K": {"300 K": [-355, -169, -51, -34], "600 K": [-450, -257, -110, -67], "900 K": [-443, -331, -171, -95]}, "seebeck_coefficient_with_scattering_by_density_of_states_microvolt_per_K": {"300 K": [-308, -128, -15, 16], "600 K": [-391, -199, -36, 31], "900 K": [-419, -248, -71, 34]}, "seebeck_coefficient_by_axis_microvolt_per_K": {"best conducting": {"300 K": [-352, -167, -48, -31], "600 K": [-445, -253, -101, -60], "900 K": [-456, -320, -157, -84]}, "second": {"300 K": [-357, -172, -58, -25], "600 K": [-461, -269, -132, -60], "900 K": [-503, -355, -197, -98]}, "third": {"300 K": [-363, -176, -53, -54], "600 K": [-458, -266, -120, -93], "900 K": [-332, -346, -193, -119]}}, "conductivity_over_relaxation_time_1e18_per_ohm_m_s": {"300 K": [0.11, 1.0, 8.4, 41], "600 K": [0.095, 0.93, 7.8, 39], "900 K": [0.1, 0.79, 6.7, 36]}, "conductivity_over_relaxation_time_by_axis_1e18_per_ohm_m_s": {"best conducting": {"300 K": [0.22, 2.1, 17, 66], "600 K": [0.2, 1.9, 15, 63], "900 K": [0.21, 1.6, 13, 59]}, "second": {"300 K": [0.051, 0.49, 4.4, 33], "600 K": [0.047, 0.47, 4.3, 29], "900 K": [0.055, 0.43, 4.0, 27]}, "third": {"300 K": [0.043, 0.43, 3.9, 25], "600 K": [0.041, 0.41, 3.6, 25], "900 K": [0.054, 0.36, 3.3, 23]}}, "undoped_seebeck_coefficient_microvolt_per_K": {"600 K": -360, "900 K": -305}, "undoped_seebeck_coefficient_with_scattering_by_density_of_states_microvolt_per_K": {"600 K": -686, "900 K": -464}, "undoped_seebeck_coefficient_by_axis_microvolt_per_K": {"best conducting": {"600 K": -541, "900 K": -382}, "second": {"600 K": 223, "900 K": 26}, "third": {"600 K": -675, "900 K": -493}}, "undoped_conductivity_over_relaxation_time_1e18_per_ohm_m_s": {"600 K": 0.0021, "900 K": 0.056}, "undoped_conductivity_over_relaxation_time_by_axis_1e18_per_ohm_m_s": {"best conducting": {"600 K": 0.0037, "900 K": 0.1}, "second": {"600 K": 0.0016, "900 K": 0.039}, "third": {"600 K": 0.00084, "900 K": 0.026}}, "undoped_carriers_of_each_sign_per_cm3": {"600 K": 1.6e+16, "900 K": 5.6e+17}, "fermi_level_above_the_conduction_band_bottom_eV": {"300 K": [-0.04, 0.03, 0.2, 0.48], "600 K": [-0.14, -0.01, 0.18, 0.46], "900 K": [-0.26, -0.09, 0.13, 0.43]}, "conductivity_mass_in_electron_masses": {"300 K": [0.27, 0.28, 0.33, 0.69], "600 K": [0.3, 0.3, 0.36, 0.72], "900 K": [0.35, 0.36, 0.42, 0.78]}, "seebeck_mass_in_electron_masses": {"300 K": [0.34, 0.34, 0.37, 1.1], "600 K": [0.36, 0.36, 0.43, 1.1], "900 K": [0.43, 0.44, 0.53, 1.1]}, "highest_power_factor_over_relaxation_time_1e10_W_per_m_K2_s": {"300 K": 5.1, "600 K": 18, "900 K": 32}, "doping_at_that_power_factor_per_cm3": {"300 K": 7e+20, "600 K": 1e+21, "900 K": 1e+21}, "seebeck_coefficient_at_that_power_factor_microvolt_per_K": {"300 K": -38, "600 K": -67, "900 K": -95}, "with_a_coefficient_of_at_least_100_microvolt_per_K": {"highest_power_factor_over_relaxation_time_1e10_W_per_m_K2_s": {"300 K": 3.0, "600 K": 9.8, "900 K": 32}, "doping_at_that_power_factor_per_cm3": {"300 K": 2e+19, "600 K": 1e+20, "900 K": 8e+20}, "seebeck_coefficient_at_that_power_factor_microvolt_per_K": {"300 K": -140, "600 K": -101, "900 K": -100}}, "gap_of_these_bands_eV": 0.84}, "structure": {"cell": {"a": 8.112, "b": 4.983, "c": 9.218, "beta": 90.7}, "sites": [["Sr", "1a", 0, 0, 0], ["Sr", "1a", 0.1273, 0, 0.3999], ["Sr", "1a", 0.4943, 0, 0.1363], ["Sr", "1b", 0.4601, 0.5, 0.4981], ["Sr", "1b", 0.9493, 0.5, 0.649], ["Ca", "1a", 0.62, 0, 0.7482], ["Ca", "1b", 0.329, 0.5, 0.894], ["Ca", "1b", 0.8246, 0.5, 0.244], ["Si", "1a", 0.2434, 0, 0.7261], ["Si", "1a", 0.7327, 0, 0.4264], ["Si", "1b", 0.2084, 0.5, 0.2074], ["Si", "1b", 0.7077, 0.5, 0.9245]], "relaxed_in": "r²SCAN", "starting_structure": "a calculated one from the Materials Project"}, "ground_state": {"method": "r²SCAN", "program": "dft", "energy_above_hull_meV_per_atom": 4, "magnetic_order": "none"}, "notes_on_the_results": {"notes": ["The bands are r²SCAN's, corrected by a fit to HSE06's own levels at 72 k-points. Near the edges the fit misses a point that is left out of it by about 16 meV, on average.", "The bands have a gap of 0.84 eV, against a gap of 0.67 eV in r²SCAN with spin–orbit coupling. HSE06 was made self-consistent on a thin k-mesh, which can widen a narrow gap by about 0.05 eV.", "Within 0.3 eV of their bottom, the conduction bands have minima at Γ (one valley) and at the zone-boundary point k = (0, 0.5, 0.5) (one valley, 0.28 eV higher). Here k is in the reciprocal axes of the conventional cell. Valleys with a barrier of under 15 meV between them count as one. Where two bands cross, the interpolation can make the crossing look like a valley.", "The sums count the calculated bands' states within 1.2 eV of the band edges, with BoltzTraP2's limit on the Fermi function's argument (fd._FD_XMAX) set to 60. For the second set, our script finds the mean squared velocity at each energy in bins of 0.005 meV, on up to eight randomly shifted k-meshes.", "BoltzTraP2 interpolated the bands from 1,258 k-points that symmetry leaves distinct, and misses further points near the edges by about 1 meV. The crystal's lattice planes lie up to 9.2 Å apart, so each k-point near a band edge was put on a line of 16 across the zone, at right angles to those planes. As a check, the sums were repeated with lines of half as many, and with a Fourier series that is smoother from one line to the next, each time with other random shifts. That changes the given tables of Seebeck coefficients and conductivities by 3% or less, with a coefficient's size taken as at least 86 μV/K and at most 500.", "The undoped crystal's own electrons and holes change the coefficient by 10 μV/K or more up to 10¹⁸ per cm³ at 900 K, and the second set's often at heavier doping and lower temperature too. Those values hang on the gap, and on giving electrons and holes the same relaxation time.", "The undoped values hang on the gap, and the coefficient above all on the assumption that electrons and holes have the same relaxation time. At 600 K they hold only for a perfect crystal, since a real one's defects can outnumber so few carriers. At 300 K so few carriers cross the gap that they aren't given.", "The highest power factor is sought among the dopings of 10¹⁷ to 10²¹ per cm³ that give the coefficient the carriers' own sign, and leave the Fermi level within 0.5 eV of the gap. At 600 and 900 K it is still rising at one of those limits. At 300, 600 and 900 K its coefficient is under 100 μV/K in size, so the carriers' own conduction of heat would leave a poor thermoelectric.", "The remaining notes are on the crystal's structure and ground state.", "At its size, the gap in r²SCAN is typically 20 to 40% too narrow, by our tests, and can be under half the real one."]}, "run_times": {"this_property": ["r²SCAN+SOC single point with band energies, 8 runs (12 atoms, 54 k-points): from 16 s (bands at 8 k-points) to 52 s (bands at 89 k-points) on 16 vCPUs, summing to 4.7 min.", "Gaussian-process model of a hybrid's correction to the bands, 5 runs: 2 to 7 s each on 4 vCPUs (AMD EPYC), summing to 21 s.", "HSE06+SOC single point with band energies, 4 runs (12 atoms, 12 k-points, light settings): from 2.2 min (bands at 19 k-points) to 6.7 min (bands at 15 k-points) on 16 vCPUs, summing to 16 min.", "r²SCAN+SOC single point with band energies, 7 runs (12 atoms, 54 k-points): from 1.8 min (bands at 131 k-points) to 5.1 min (bands at 132 k-points) on 16 vCPUs (Intel Xeon), summing to 17 min.", "BoltzTraP2, band interpolation and Boltzmann transport, 3 runs (12 atoms, 32 bands): from 38 s (1,258 irreducible k-points) to 69 s (770 irreducible k-points) on 4 vCPUs (AMD EPYC), summing to 2.6 min.", "BoltzTraP2, band interpolation and search for valleys (12 atoms, 32 bands, 344 irreducible k-points): 15 s on 4 vCPUs (AMD EPYC).", "Together these used 10 vCPU-hours."]}}